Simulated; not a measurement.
{"formula": "Tl2F5", "space_group": "C2/c", "property": "orbital make-up of the electronic states", "method": {"name": "r²SCAN, with Löwdin's projections of the states", "program": "our DFT code", "known_error": "In our tests on 61 crystals, our DFT code and VASP agreed within 0.05 eV on a centre and 1 point on a share nine times in ten, but another choice of orbitals often changes a share by 10 to 60% of itself, and typically moves a centre by 0.1 eV, or by 0.3 for an early metal's d and 0.7 for a metal's p."}, "notes": ["Our DFT code projects the states on free atoms' orbitals, made orthogonal by Löwdin's method, and our own script averages over energy, so counts and shares are approximate.", "A shell's centre is the mean energy of the middle 80% of its filled states, over all its element's atoms, and its marks are the means around their 10% and 90% points. Its count includes its share of the bonds, so a formally empty shell has one too.", "What a shell has below the lowest energy that is counted, as in the 2s bands of N, O and F, is left out, so its count can be short.", "Energies are from the Fermi level, and states are counted down to −12 eV, or −17 for Tl 6s. A shell may have gaps between its marks, so its centre is a mean and needn't be a level. Weight in a distant band can pull a mark far out, and the centre too.", "Densities of states are of both spins, and are converged to about 5%, except beside narrow peaks and in dips. Those at the Fermi level are averaged over about 0.1 eV, so beside a steep edge they take in its tail.", "The rest of the states lies in shells that aren't named, such as most elements' outer s, or in no orbital, as between the atoms.", "These states are calculated without spin–orbit coupling, which would split Tl 6p."], "caution": "The crystal's structure or ground state is in some doubt; see the notes after the results.", "values": {"filled_shells": {"Tl 6s": {"electrons_per_atom": 0.9, "centre_eV": -5.97, "lower_mark_eV": -8.1, "upper_mark_eV": -0.4}, "Tl 6p": {"electrons_per_atom": 0.6, "centre_eV": -5.74, "lower_mark_eV": -6.8, "upper_mark_eV": -3.6}, "F 2p": {"electrons_per_atom": 5.5, "centre_eV": -5.01, "lower_mark_eV": -7.3, "upper_mark_eV": -4.0}}, "states_at_the_fermi_level_per_eV_per_atom": 0.17, "mean_states_per_eV_per_atom_in_ranges_from_the_fermi_level": {"−1.5 to 0 eV": 0.082, "−0.3 to 0 eV": 0.14, "0 to 0.3 eV": 0.21, "0 to 1.5 eV": 0.29}, "shares_at_the_fermi_level_percent": {"Tl 6s": 54, "F 2p": 34, "Tl 6p": 6, "the rest": 5}, "states_at_the_fermi_level_per_eV_per_atom_of_its_element": {"Tl 6s": 0.31, "Tl 6p": 0.037, "F 2p": 0.079}}, "structure": {"cell": {"a": 12.773, "b": 5.213, "c": 5.945, "beta": 100.51}, "sites": [["Tl", "8f", 0.1163, 0.2268, 0.0899], ["F", "4e", 0, 0.9303, 0.25], ["F", "8f", 0.085, 0.3886, 0.4231], ["F", "8f", 0.2153, 0.0762, 0.8276]], "relaxed_in": "r²SCAN", "starting_structure": "a calculated one from the Alexandria database"}, "ground_state": {"method": "r²SCAN", "program": "our DFT code", "energy_above_hull_meV_per_atom": 69, "magnetic_order": "none"}, "notes_on_the_results": {"notes": ["Within 1.5 eV of the Fermi level the density of states, per eV and atom and averaged over about 0.1 eV, is highest (0.55) at +0.80 eV. It stays above half of that from +0.28 to +1.08 eV. Within 1.5 eV of the Fermi level it is lowest (0.011) at the upper end of that range.", "The remaining notes are on the crystal's structure and ground state.", "The crystal lies 69 meV per atom above another structure of this formula, one built by analogy with a form of TlY₃F₁₀, in space group P6_3mc.", "In our runs, under 1% of the halogen-rich crystals that began from a measured structure were metals without moments. So the real crystal may distort, split its valences or take moments, and have a gap, though HSE06 seldom opened one in such a metal's own structure."]}, "run_times": {"this_property": ["Our DFT code, r²SCAN single point with density of states (14 atoms, 384 k-points, 2,156-point k-mesh for the density of states): 55 s on 16 vCPUs (Intel Xeon)."]}}